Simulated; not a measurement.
{"formula": "HfS2", "space_group": "P-3m1", "property": "refractive index and optical absorption", "method": {"name": "r²SCAN+rVV10 by independent particles, moved to HSE06's gap, without excitons, local fields, phonons or spin–orbit coupling", "program": "dft", "known_error": "In our tests on 54 crystals with direct gaps over 1.2 eV, it missed the refractive index measured below the gap by 3% on average, while Abbe numbers were about a quarter too high, and absorption near the edge was often only half the measured."}, "notes": ["Local fields would lower the index and the absorption most for light polarised perpendicular to its layers. In our tests on four layered semiconductors, that index less the one within the layers was 0.2 to 0.6 too high, so a large birefringence may be half the real one, and a small one many times too small or of the wrong sign.", "The onsets share the error of HSE06's gap. In our tests on 150 semiconductors to which it gave 1 to 4 eV, HSE06 missed the measured gap by 0.3 eV on average, and was up to about 1 eV too narrow in ionic ones.", "Coordinates of k are in the reciprocal axes of the conventional cell.", "The remaining notes are on the crystal's structure and ground state.", "A crystal with this formula and space group has been made, but this one began from another, predicted structure, and needn't have the same arrangement of atoms.", "The gap in r²SCAN+rVV10 is typically 20 to 30% too narrow, by our tests."], "caution": "Some of these results are doubtful; see the notes after them.", "structure": {"cell": {"a": 3.63, "c": 5.88}, "sites": [["Hf", "1a", 0, 0, 0], ["S", "2d", "1/3", "2/3", 0.2446]], "relaxed_in": "r²SCAN+rVV10", "starting_structure": "a guess, made by putting other elements into another crystal's structure, and relaxing or resizing it with learned potentials"}, "values": {"refractive_index_at_long_wavelengths": 2.75, "electronic_permittivity": 7.59, "refractive_index_at_589_nm": 3.07, "refractive_index_at_589_nm_by_polarisation": {"across c": 3.23, "along c": 2.74}, "birefringence_at_long_wavelengths": 0.363, "birefringence_at_589_nm": 0.49, "abbe_number": null, "onset_of_direct_absorption_at_1_per_μm_eV": 2.78, "onset_above_band_gap_eV": 0.93, "onset_of_direct_absorption_at_10_per_μm_eV": 2.9, "direct_absorption_at_589_nm_per_μm": 0, "efficiency_of_an_ideal_solar_cell_0.5_μm_thick_by_direct_absorption_percent": 4.5}, "measured": ["Measured: electronic permittivity 6.2 (in the basal plane).", "Measured: electronic permittivity 6.2 (in the basal plane, infrared reflectivity).", "Measured: electronic permittivity 5.3 (CdI2 type, in the basal plane, 298 K, infrared reflectance).", "Measured: refractive index 2.49."], "ground_state": {"method": "r²SCAN+rVV10", "program": "dft", "energy_above_hull_meV_per_atom": 0, "magnetic_order": "none"}, "notes_on_the_results": {"notes": ["Every transition is moved up by 0.60 eV, which makes the least direct gap 2.78 eV, as in HSE06. The band gap in HSE06 is 1.86 eV, and without phonons nothing is absorbed between the two.", "The transition across r²SCAN+rVV10's least direct gap, at a point near k = (0, 0.29, 0.26), is weak: its Kane energy 2|p|²/m is 0.86 eV, as a mean over polarisations (0.52 across c and 1.6 along c). The first transition at that point whose mean Kane energy is 1 eV or more lies 0.62 eV higher.", "Up to 10 eV, the mean ε₂, smoothed, has peaks of 17 at 3.6 eV and 9.1 at 7.2 eV.", "The mean index rises by 0.3791 from 656 to 486 nm, for an Abbe number of 5.5, which doesn't count, since with phonons the crystal would absorb some of that light across its indirect gap.", "Sunlight (AM1.5G) offers 18.1 mA/cm² above the band gap of 1.86 eV, of which a film 500 nm thick on a mirror, with no reflection at its front, absorbs 3.2 by direct transitions. With only the radiative loss of a perfect absorber with that gap, a film's efficiency would be 4.5%. With so indirect a gap a real film also absorbs with a phonon's help, as silicon does, and could be far more efficient.", "The remaining notes are on the crystal's structure and ground state.", "The crystal's relaxation began in space group P-3m1 with 9 atoms in the primitive cell, and ended within 0.03 Å of a smaller cell in that group.", "Only estimates put some other structures of this formula higher, so one may still be lower. They rest on stored DFT results in the DFT code's r²SCAN, shifted by a fit to the scale of the DFT code's r²SCAN+rVV10. Only the shift depends on structures that a learned potential relaxed."]}, "run_times": {"this_property": ["HSE06 single point with band energies (3 atoms, 288 k-points, bands at 5 k-points): 11 s on 16 vCPUs (AMD EPYC).", "r²SCAN+rVV10 single point with independent-particle optics, 2 runs (3 atoms, 288 k-points): 7 s (1 k-point for the optics, 11 empty bands) and 22 s (19 empty bands) on 4 vCPUs (AMD EPYC).", "Together these used 4.9 vCPU-minutes."]}}